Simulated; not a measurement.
{"formula": "Co3Ni2Pd", "space_group": "C2/m", "property": "Bader charges", "method": {"name": "r²SCAN, with Bader's analysis of the density", "program": "our DFT code", "known_error": "In our tests on over 100 crystals, our DFT code's and VASP's mean charges of an element differed by 0.01 e in the median, and by about 0.3 e at most, in perchlorates, where our DFT code's match a calculation with all the electrons."}, "notes": ["Sites are numbered by element in the order of the structure's list, and are given only where an element's atoms differ by 0.05 e or more.", "A Bader charge is not an oxidation state: in a salt it's usually smaller, and in an alloy it also counts how the atoms share the space.", "Our own script averages the atoms' charges, and gives any maximum of the density on a bond between two like atoms of a non-metal or metalloid to those atoms.", "Electrons between the atoms, as in an electride, count as an atom's unless the density has a maximum there.", "The remaining notes are on the crystal's structure and ground state.", "r²SCAN puts the magnetic metals Cr, Fe and Co too low in energy beside many of their compounds, so one that has been made can seem unstable, most of all where that element is among its competing phases.", "r²SCAN can give a metal moments that are too large, or that the real one lacks, and can choose the wrong order."], "structure": {"cell": {"a": 7.97, "b": 3.627, "c": 10.061, "beta": 108.96}, "sites": [["Co", "4i", 0.1618, 0, 0.044], ["Co", "4i", 0.1644, 0, 0.5378], ["Co", "4i", 0.1796, 0, 0.304], ["Ni", "4i", 0.4913, 0, 0.6176], ["Ni", "4i", 0.4958, 0, 0.878], ["Pd", "4i", 0.1581, 0, 0.7898]], "relaxed_in": "r²SCAN", "starting_structure": "a calculated one from the Alexandria database"}, "values": {"mean_charges_e": {"Co": 0.2, "Ni": -0.04, "Pd": -0.51}, "charges_of_unlike_sites_e": {"Co1": 0.23, "Co2": 0.13, "Co3": 0.23, "Ni1": -0.07, "Ni2": -0.01}, "mean_basin_volumes_Å3": {"Co": 10.7, "Ni": 11.0, "Pd": 14.9}}, "ground_state": {"method": "r²SCAN", "program": "our DFT code", "energy_above_hull_meV_per_atom": 63, "magnetic_order": "ferromagnetic"}, "run_times": {"this_property": ["Our DFT code, r²SCAN single point with Bader charges (12 atoms, 735 k-points, spin-polarised): 1.7 min on 16 vCPUs (AMD EPYC)."]}}